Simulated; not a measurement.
{"formula": "Ga2ThBr6", "space_group": "Pnnm", "property": "lattice thermal conductivity", "of": {"temperature_K": 300}, "method": {"name": "harmonic phonons by finite displacements in r²SCAN+rVV10", "program": "Our DFT code for the forces and phonopy 4.13 for the interpolation, with our own scripts for the force constants and sums", "known_error": "In our tests of r²SCAN, 11 of 136 crystals with a measured structure had an imaginary mode, and in 7 crystals whose lowest mode was at 20i to 73i cm⁻¹, VASP's lay within 9 cm⁻¹ of it."}, "notes": ["The vibrations are calculated without spin–orbit coupling, which can shift them with such heavy atoms.", "The remaining notes are on the crystal's structure and ground state.", "The gap of a halide in r²SCAN+rVV10 is typically 25 to 35% too narrow, by our tests."], "caution": "The crystal's structure or ground state is in some doubt; see the notes after the results.", "structure": {"cell": {"a": 6.47, "b": 7.823, "c": 12.617}, "sites": [["Ga", "4e", 0, 0, 0.1669], ["Th", "2c", 0, 0.5, 0], ["Br", "4g", 0.2545, 0.2033, 0], ["Br", "8h", 0.2415, 0.6657, 0.1583]], "relaxed_in": "r²SCAN+rVV10", "starting_structure": "a calculated one from the Alexandria database"}, "values": {"conductivity_W_per_m_K": null}, "ground_state": {"method": "r²SCAN+rVV10", "program": "our DFT code", "energy_above_hull_meV_per_atom": 98, "magnetic_order": "none"}, "notes_on_the_results": {"notes": ["No conductivity was calculated, since the Boltzmann equation needs every phonon to be real.", "There are imaginary modes at 2 of the 8 wavevectors that were calculated. The lowest calculated mode is 17i cm⁻¹ at Γ. It has 78% of its kinetic energy on Br and 22% on Ga. So the crystal would probably distort at 0 K, unless zero-point motion prevents it. Heat can make such a structure stable, which harmonic phonons can't show.", "The remaining notes are on the crystal's structure and ground state.", "Another structure of this formula, one built by analogy with a form of In₂ThBr₆, in space group C2/c, lies 28 meV per atom below the crystal."]}, "run_times": {"this_property": ["Our DFT code, r²SCAN+rVV10 single point (18 atoms, 32 k-points): 26 s on 4 vCPUs (Intel Xeon).", "Our DFT code, r²SCAN+rVV10 single point, 73 runs: from 12 s (18 atoms, 32 k-points) to 98 s (36 atoms, 16 k-points) on 16 vCPUs (Intel Xeon), summing to 41 min.", "Our DFT code, r²SCAN DFPT permittivity and Born charges with their ground state (18 atoms, 36 k-points, further k-points of its own for the field's response): 23 s on 16 vCPUs (Intel Xeon).", "phonopy, phonon spectrum and thermal properties from given force constants (18 atoms): 2 s on 4 vCPUs (AMD EPYC).", "phonopy, phonon density of states from given force constants (18 atoms): 1 s on 4 vCPUs (AMD EPYC).", "Together these used 11 vCPU-hours."]}}